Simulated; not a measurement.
{"formula": "Sc3Fe2Zn", "space_group": "P4/mmm", "property": "magnetocrystalline anisotropy and orbital moments", "method": {"name": "r²SCAN with spin–orbit coupling, in the projected form, by second variation, summed by tetrahedra", "program": "dft", "known_error": "On 20 ferromagnetic metals in our tests, given their measured structures and orders, it had the measured easy direction for 16 and the anisotropy constant within a factor of two for 10, but another order can reverse its sign. r²SCAN has no unique form for spins that can tilt. On 60 random magnets with small cells, in the DFT code but with smearing, older PAW data and coarser k-meshes, the spin–orbit part in its multicollinear form, which we trust less, differed from the projected form's by a median of 21%, and had the other sign for 6. In the projected form, second variation came within 10% of self-consistent runs for 56 of the 58 of those that had both."}, "notes": ["These values belong to the calculated collinear order, which may well not be the real one, and another order would have others.", "The anisotropy field is 2K/M, the magnetic hardness is √(K/μ₀M²), and the bound on the energy product is for a coercivity as large as that field.", "The anisotropy is for 0 K, and includes the dipolar energy. We haven't tested the orbital moments against measurements.", "An element's sites are numbered as they come in the structure.", "The remaining notes are on the crystal's structure and ground state.", "r²SCAN puts the magnetic metals Cr, Fe and Co too low in energy beside many of their compounds, so one that has been made can seem unstable, most of all where that element is among its competing phases.", "r²SCAN can give a metal moments that are too large, or that the real one lacks, and can choose the wrong order."], "caution": "The crystal's structure or ground state is in some doubt; see the notes after the results.", "structure": {"cell": {"a": 3.348, "c": 9.393}, "sites": [["Sc", "1a", 0, 0, 0], ["Sc", "2g", 0, 0, 0.3201], ["Fe", "2h", 0.5, 0.5, 0.1417], ["Zn", "1d", 0.5, 0.5, 0.5]], "relaxed_in": "r²SCAN", "starting_structure": "a calculated one from the Alexandria database"}, "values": {"anisotropy_constant_MJ_per_m3": 0.26, "anisotropy_energy_meV_per_magnetic_atom": 0.086, "easy_axis": "c", "direction_is_clear_of_the_k_point_error": true, "anisotropy_field_T": 2.0, "magnetic_hardness_parameter": 1.76, "bound_on_the_energy_product_kJ_per_m3": 21, "spin_magnetisation_T": 0.33, "orbital_moments_μB": {"spins along c": {"Sc1": -0.009, "Sc2": -0.004, "Fe": 0.047}, "spins along a": {"Sc1": 0.0, "Sc2": -0.003, "Fe": 0.056}}}, "ground_state": {"method": "r²SCAN", "program": "dft", "energy_above_hull_meV_per_atom": 130, "magnetic_order": "ferromagnetic", "kind_of_order_is_decided_in_this_method": false}, "notes_on_the_results": {"notes": ["Spin–orbit coupling is added to the collinear state by second variation. In r²SCAN the spin moments within atomic spheres are Sc1 −0.39, Sc2 −0.35, Fe 2.58, Zn −0.07 μB. The magnetic atoms are taken to be those of Fe.", "The easy axis is c. Spins at right angles to it, along a, cost 0.086 meV per magnetic atom more, so K = 0.260 MJ/m³, to within about 0.015 from the k-points and how they are summed.", "In meV per magnetic atom, the energy along a less that along c is made of +0.088 from spin–orbit coupling in second variation with smearing, +0.001 from removing the smearing and −0.003 from the dipolar fields between the atoms (without a sample's shape). Half the change in each element's spin–orbit energy is Sc +0.012, Fe +0.068, Zn +0.006. That splits what two elements cause together equally between them, and would add up to the first part if second order were exact.", "Orbital moments are means over a site's atoms, projected on orthogonalised (Löwdin) atomic orbitals, in second variation, and positive where parallel to the atom's spin.", "The dipolar part is summed over the spin density of the run without spin–orbit coupling. It leaves out each atom's field on itself, taking an atom to be all the points that lie nearest to it. With touching spheres as the atoms, it would be −0.001 meV per magnetic atom, in place of −0.003.", "In its projected form, r²SCAN sees the spin density only along the direction that is being tested, so a tilt of the spins away from that direction has no exchange field.", "The finest k-mesh has 3,456 points. The directions' energies are summed on it by tetrahedra, which have no smearing but converge more slowly with the k-mesh. The density, the spin and orbital moments and the elements' shares have a Gaussian smearing of 0.1 eV. The PAW data and the cutoff, of 561 eV, are the defaults of the DFT code.", "The remaining notes are on the crystal's structure and ground state.", "The magnetic order is undecided, since the lowest states are too close to rank with confidence."]}, "run_times": {"this_property": ["r²SCAN single point (6 atoms, 432 k-points, spin-polarised): 32 s on 4 vCPUs (Intel Xeon).", "NumPy and SciPy, dipolar sum over the spin density: 5 s on 4 vCPUs (Intel Xeon).", "r²SCAN single point with force-theorem magnetic anisotropy, continued from the converged state (6 atoms, 432 k-points, 3,456-point k-mesh for the non-self-consistent bands, spin-polarised): 3.2 min on 4 vCPUs (Intel Xeon).", "Together these used 15 vCPU-minutes."]}}